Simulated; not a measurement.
{"formula": "Ca5Al9", "space_group": "R-3m", "property": "orbital make-up of the electronic states", "method": {"name": "r²SCAN, with Löwdin's projections of the states", "program": "our DFT code", "known_error": "In our tests on 61 crystals, our DFT code and VASP agreed within 0.05 eV on a centre and 1 point on a share nine times in ten, but another choice of orbitals often changes a share by 10 to 60% of itself, and typically moves a centre by 0.1 eV, or by 0.3 for an early metal's d and 0.7 for a metal's p."}, "notes": ["Our DFT code projects the states on free atoms' orbitals, made orthogonal by Löwdin's method, and our own script averages over energy, so counts and shares are approximate.", "A shell's centre is the mean energy of the middle 80% of its filled states, over all its element's atoms, and its marks are the means around their 10% and 90% points. Its count includes its share of the bonds, so a formally empty shell has one too.", "Energies are from the Fermi level, and states are counted down to −17 eV. A shell may have gaps between its marks, so its centre is a mean and needn't be a level. Weight in a distant band can pull a mark far out, and the centre too.", "Densities of states are of both spins, and are converged to about 5%, except beside narrow peaks and in dips. Those at the Fermi level are averaged over about 0.1 eV, so beside a steep edge they take in its tail.", "The rest of the states lies in shells that aren't named, such as most elements' outer s, or in no orbital, as between the atoms. Most metals' empty p shells aren't projected on, so their neighbours' counts and shares take in part of that weight.", "The empty d shell of Ca is projected on for the shares, and not for the counts.", "The d shell of Ca is wide enough to take in part of the neighbours' states, so its weight at the Fermi level can be too high."], "structure": {"cell": {"a": 5.631, "c": 34.425}, "sites": [["Ca", "3a", 0, 0, 0], ["Ca", "6c", 0, 0, 0.1835], ["Ca", "6c", 0, 0, 0.2829], ["Al", "3b", 0, 0, 0.5], ["Al", "6c", 0, 0, 0.3723], ["Al", "18h", 0.1632, 0.8368, 0.1004]], "relaxed_in": "r²SCAN", "starting_structure": "a calculated one, made by putting other elements into a structure from the Materials Project or the Crystallography Open Database and relaxing it with the learned potential PET-OMat"}, "values": {"filled_shells": {"Al 3p": {"electrons_per_atom": 2.6, "centre_eV": -2.68, "lower_mark_eV": -6.5, "upper_mark_eV": -0.6}}, "states_at_the_fermi_level_per_eV_per_atom": 0.45, "mean_states_per_eV_per_atom_in_ranges_from_the_fermi_level": {"−1.5 to 0 eV": 0.45, "−0.3 to 0 eV": 0.45, "0 to 0.3 eV": 0.37, "0 to 1.5 eV": 0.4}, "shares_at_the_fermi_level_percent": {"Al 3p": 52, "Ca 3d": 34, "the rest": 14}, "states_at_the_fermi_level_per_eV_per_atom_of_its_element": {"Ca 3d": 0.42, "Al 3p": 0.37}}, "ground_state": {"method": "r²SCAN", "program": "our DFT code", "energy_above_hull_meV_per_atom": 11, "magnetic_order": "none"}, "notes_on_the_results": {"notes": ["Within 1.5 eV of the Fermi level the density of states, per eV and atom and averaged over about 0.1 eV, is highest (0.69) at the lower end of that range. Within 1.5 eV of the Fermi level it is lowest (0.28) at +0.30 eV."]}, "run_times": {"this_property": ["Our DFT code, r²SCAN single point with density of states, 2 runs (14 atoms, 8×8×8 k-mesh, 14×14×14 k-mesh for the density of states): 30 to 39 s each on 16 vCPUs (AMD EPYC).", "Of these, the runs added for the analysis of the shells (methods run: r²SCAN) used 10 vCPU-minutes.", "Of these, the runs added for the analysis of the Fermi level (methods run: r²SCAN) used 8.0 vCPU-minutes.", "A calculation may also rest on runs that weren't added for it."]}}